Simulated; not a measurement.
{"formula": "MnGaAlO4", "space_group": "Cmcm", "property": "refractive index and optical absorption", "method": {"name": "r²SCAN+U by independent particles, moved to HSE06's gap, without excitons, local fields, phonons or spin–orbit coupling", "program": "dft", "known_error": "We have no test on magnets, and in our tests on 54 other crystals with direct gaps over 1.2 eV, it missed the refractive index measured below the gap by 3% on average."}, "notes": ["In a magnet one shift for all transitions is crude, and those within an ion's own shell, which colour many such crystals, are missing.", "The onsets share the error of HSE06's gap. In our tests on eight chalcogenides of divalent manganese, HSE06 missed the measured gap by 0.3 eV on average, and was about 1 eV too narrow in the one oxide.", "The remaining notes are on the crystal's structure and ground state.", "In our tests on oxides of divalent Mn or Ni, the gap in r²SCAN with a U was mostly too narrow, by up to 1.8 eV.", "r²SCAN+U can choose the wrong magnetic order, or give one to a crystal that really has none."], "structure": {"cell": {"a": 5.855, "b": 8.893, "c": 6.055}, "sites": [["Mn", "4a", 0, 0, 0], ["Ga", "4c", 0, 0.3493, 0.25], ["Al", "4c", 0, 0.6462, 0.25], ["O", "8f", 0, 0.2448, 0.5089], ["O", "8g", 0.2229, 0.506, 0.25]], "relaxed_in": "r²SCAN+U (U = 1.7 eV on Mn)", "starting_structure": "a calculated one from the Alexandria database"}, "values": {"refractive_index_at_long_wavelengths": 1.81, "electronic_permittivity": 3.28, "refractive_index_at_589_nm": 1.84, "refractive_index_at_589_nm_by_polarisation": {"along a": 1.82, "along b": 1.86, "along c": 1.85}, "birefringence_at_long_wavelengths": 0.033, "birefringence_at_589_nm": 0.031, "abbe_number": 36, "onset_of_direct_absorption_at_1_per_μm_eV": 3.9, "onset_above_band_gap_eV": 1.08, "onset_of_direct_absorption_at_10_per_μm_eV": 5.31, "direct_absorption_at_589_nm_per_μm": 0, "efficiency_of_an_ideal_solar_cell_0.5_μm_thick_by_direct_absorption_percent": 0.8}, "ground_state": {"method": "r²SCAN+U", "program": "dft", "energy_above_hull_meV_per_atom": 106, "magnetic_order": "antiferromagnetic"}, "notes_on_the_results": {"notes": ["Every transition is moved up by 0.97 eV, which makes the least direct gap 2.83 eV, as in HSE06. That is also its band gap.", "The transition across r²SCAN+U's least direct gap, at Γ, is forbidden or nearly so: its Kane energy 2|p|²/m is under 0.01 eV. The first transition at that point whose mean Kane energy is 1 eV or more lies 1.80 eV higher.", "Direct absorption that is under 1 per μm, but can still matter in a thick piece, begins at the least direct gap of 2.83 eV.", "Some polarisation reaches 1 per μm at 3.81 eV, and at 4.24 eV all of them do, a spread of 0.42 eV. By axis, it is first reached at 3.81 eV along a, 3.82 eV along b and 4.24 eV along c.", "Sunlight (AM1.5G) offers 2.9 mA/cm² above the band gap of 2.83 eV, of which a film 500 nm thick on a mirror, with no reflection at its front, absorbs 0.4. With only the radiative loss of a perfect absorber with that gap, a film's efficiency would be 0.8%."]}, "run_times": {"this_property": ["HSE06 single point with band energies (14 atoms, 48 k-points, bands at 4 k-points, spin-polarised): 28 s on 16 vCPUs (AMD EPYC).", "r²SCAN+U single point with independent-particle optics (14 atoms, 240 k-points, 120-point k-mesh for the optics, 103 bands, k·p interpolation between the k-points, spin-polarised): 42 s on 16 vCPUs (AMD EPYC).", "r²SCAN+U single point with independent-particle optics (14 atoms, 240 k-points, 1 k-point for the optics, 30 empty bands, spin-polarised): 24 s on 16 vCPUs (AMD EPYC).", "Together these used 25 vCPU-minutes."]}}